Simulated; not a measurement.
{"formula": "Rb3TaF7", "space_group": "Cm", "property": "relaxed structure and formation energy", "method": {"name": "r²SCAN", "program": "dft", "known_error": "On oxides and halides in our tests, it missed measured formation enthalpies by 0.07 eV per atom and volumes by 1% on average. Its competing phases and elements may have used any of our builds. Put on one zero, their energies agreed within 0.13 meV per atom in nine of ten, but about one magnetic run in fifty ended in another state."}, "notes": ["The values with spin–orbit coupling rest on a further run, with no atom moved and the spins started along c. All the others leave it out.", "The hull is built from a list of measured and predicted phases of these elements, in the same method. Most of those were relaxed by a learned potential and then loosely by DFT, which in a few left the potential's cell as it was.", "In our tests the cohesive energies of 22 transition metals missed by 0.4 eV per atom on average, and a compound carries its elements' errors in proportion.", "A label such as Rb1 counts that element's sites, in the structure's order.", "The formation energy is relative to bcc Rb, bcc Ta and F₂ molecules.", "Our list of phases has no other structure of this formula, so none was compared.", "The magnetic orders were compared without spin–orbit coupling, which is strong on Ta, and can change which is lowest.", "r²SCAN can choose the wrong magnetic order, or give one to a crystal that really has none."], "caution": "Some of these results are doubtful; see the notes after them.", "values": {"formation_energy_eV_per_atom": -3.179, "energy_above_hull_meV_per_atom": 86, "cohesive_energy_eV_per_atom": 4.67, "band_gap_eV": 0.74, "gap_is_direct": false, "least_direct_gap_eV": 0.76, "density_g_per_cm3": 4.42, "volume_Å3_per_atom": 19.48, "magnetic_order": "ferromagnetic", "kind_of_order_is_decided_in_this_method": false, "net_moment_μB_per_formula_unit": 1.0, "formation_energy_with_spin_orbit_eV_per_atom": -3.177, "band_gap_with_spin_orbit_eV": 0.74, "dimensions_of_bonding": 3, "is_polar": true, "nearest_neighbours_Å": {"Ta–F": 2.03, "Rb–F": 2.7}, "neighbours": {"Rb1": "7 F (5 at 2.70 to 2.85 and 2 at 3.27 Å)", "Rb2": "7 F at 2.73 to 2.94 Å", "Ta": "7 F (1 at 2.03, 5 at 2.04 and 1 at 2.08 Å)", "F1, F2, F3 and F5": "1 Ta at 2.03 to 2.08 Å and 3 Rb at 2.70 to 2.85 Å", "F4": "1 Ta at 2.04 Å and 3 Rb (1 at 2.82, 1 at 2.94 and 1 at 3.27 Å)"}, "shortest_distances_of_other_pairs_Å": {"Rb–Ta": 3.96}, "lowest_mixture_of_other_formulas": [{"formula": "Rb3TaF8", "space_group": "P6_3mc", "share_of_atoms": 0.873, "formation_energy_eV_per_atom": -3.382, "structure_is_by_analogy": true}, {"formula": "RbF", "space_group": "Fm-3m", "share_of_atoms": 0.109, "formation_energy_eV_per_atom": -2.87, "structure_is_from": "the Materials Project"}, {"formula": "Ta", "space_group": "P-42_1m", "share_of_atoms": 0.018, "formation_energy_eV_per_atom": -0.01, "lies_below_the_elements_reference": true, "structure_is_from": "the Materials Project"}], "energy_above_that_mixture_meV_per_atom": 86}, "structure": {"cell": {"a": 8.743, "b": 8.682, "c": 6.802, "beta": 123.88}, "sites": [["Rb", "2a", 0, 0, 0], ["Rb", "4b", 0.0068, 0.2644, 0.5024], ["Ta", "2a", 0.458, 0, 0.9628], ["F", "2a", 0.1711, 0, 0.7462], ["F", "2a", 0.3631, 0, 0.1765], ["F", "2a", 0.6297, 0, 0.8505], ["F", "4b", 0.1433, 0.3468, 0.2077], ["F", "4b", 0.3858, 0.2108, 0.8025]], "relaxed_in": "r²SCAN", "before_relaxation": {"source": "a guess, made by putting other elements into a known structure and scaling its cell", "space_group": "Cm", "cell": {"a": 8.793, "b": 8.716, "c": 7.023, "beta": 124.1}, "sites": [["Rb", "2a", 0, 0, 0], ["Rb", "4b", 0.0096, 0.2641, 0.5164], ["Ta", "2a", 0.463, 0, 0.9844], ["F", "2a", 0.1771, 0, 0.7632], ["F", "2a", 0.3696, 0, 0.1993], ["F", "2a", 0.6301, 0, 0.8644], ["F", "4b", 0.1436, 0.3459, 0.2292], ["F", "4b", 0.3886, 0.2073, 0.8057]]}}, "notes_on_the_results": {"notes": ["DFT reaches this structure both by itself and after a learned potential has taken the relaxation's first steps. No distortion of lower symmetry was looked for, except any that an order of spins or orbitals brings, so the crystal may be unstable against one.", "Another state ties with parallel spins, which are shown by convention.", "The lowest orders that were compared lie within 1 meV per magnetic atom of each other, so in this method the crystal would order only below about 10 K, if at all, unless other pairs of spins couple more strongly.", "The magnetic order is undecided, since the lowest states are too close to rank with confidence.", "The band gap is indirect, from the zone-boundary point k = (0.5, 0.5, −0.5) to the zone-boundary point k = (0, 0, 0.5). Both edges of the gap belong to the majority spin. The least direct gap within one spin lies at the zone-boundary point k = (0.5, 0.5, −0.5). Here k is in the reciprocal axes of the conventional cell.", "Without a U, the gap in r²SCAN of a compound with moments on an open d shell can be several times too narrow."]}, "run_times": {"relaxation_and_ground_state": ["The learned potential PET-MAD, first guess at the structure, which DFT may not use (11 atoms): 14 s on 4 vCPUs (Intel Xeon).", "r²SCAN single point, 5 runs (11 atoms): from 12 s (60 k-points, light settings) to 23 s (4×4×4 k-mesh, spin-polarised, light settings) on 4 vCPUs (Intel Xeon), summing to 1.7 min.", "r²SCAN single point, 9 runs (spin-polarised): from 11 s (22 atoms, 32 k-points, light settings) to 46 s (22 atoms, 90 k-points) on 16 vCPUs (Intel Xeon), summing to 3.0 min.", "r²SCAN relaxation, 2 runs (11 atoms, spin-polarised): 15 s (45 k-points, 5 steps) and 28 s (100 k-points, 7 steps) on 16 vCPUs (Intel Xeon).", "r²SCAN single point with band energies, 2 runs (11 atoms, 180 k-points, spin-polarised): 14 s (bands at 26 k-points) and 32 s (bands at 173 k-points) on 16 vCPUs.", "r²SCAN single point with band energies (11 atoms, 60 k-points, bands at 17 k-points, spin-polarised): 42 s on 4 vCPUs (Intel Xeon).", "r²SCAN+SOC single point with band energies (11 atoms, 60 k-points, bands at 17 k-points): 29 s on 16 vCPUs (Intel Xeon).", "Together these used 89 vCPU-minutes."]}}